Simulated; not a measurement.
{"step": "cyclo[CH(CH3)CH2CH2CH2CH2]* → cyclo[C(CH3)CH2CH2CH2CH2]* + H*", "face": "PtSi(011)", "about": "Part of a network of reactions for the thermal atomic layer deposition of PtSi on itself. The slab was cut from the crystal at rev-vdW-DF2's lattice (a = 5.657, b = 3.626, c = 5.967 Å), and is 8.2 Å thick, with its lowest 50% of atoms held and Si outermost. In rev-vdW-DF2 it had the lowest surface energy of 37 endings of 9 low-index faces that aren't polar, each in its smallest cell, at chemical potentials midway between those of the film's equilibria with its two neighbouring solids. In rev-vdW-DF2's tests of this slab with Cl, CO and an adatom, a finer k-mesh than the energies' moved an energy of adsorption by up to 0.02 eV (1.4%), and more held layers by 0.11 eV (9.7%), where the percentages are of those energies' mean size.", "method": "Plane-wave PAW DFT in our DFT code. rev-vdW-DF2 made the structures and vibrations, from starts that learned potentials proposed, and r²SCAN+rVV10, optB88-vdW and RPBE are single points on those structures. optB88-vdW is close kin to rev-vdW-DF2, so their agreement shows little, and RPBE has no dispersion, so it binds large fragments too weakly. A star marks what is adsorbed. Each fragment is alone in its cell on a clean face, where a film that grows is crowded and rough. Energies are electronic, with no zero-point energy unless they say so. The slab is Pt48Si48, with its lowest 48 atoms held, in a cell of 1.58 nm² by 27.5 Å, with a dipole correction. Its k-mesh is 2×2 shifted for structures and 2×2 shifted for energies, which are extrapolated from a Gaussian smearing of 0.2 eV. Each energy had a search for lower electronic states. rev-vdW-DF2's also tested for a magnet, and the other methods have spin only where it found one. Wavenumbers are with the slab held still, so by the reduced mass the stretch of a bond to one of its atoms is too low, by up to about half where that atom is much the lighter. Reactants and products are each at their lowest found, and apart, from runs that aren't among those timed here. Free molecules and solids were relaxed in rev-vdW-DF2 too, in cells and meshes of their own, and each method has one cutoff for them and the slab. Atoms count as bonded within 1.22 times the sum of their covalent radii plus 0.1 Å, and hollows of different stacking aren't told apart.", "search": "The learned potential PET-MAD began 18 scans and 40 guesses with the bonds half made, and refined the lowest, which it also tried at 24 other places. Another learned potential climbed from 32 copies of the lowest tops. DFT tried 4 of the lowest paths, and a lower one may exist. Moves between sites and conformers are taken to be faster than the step. One calculator jumped between all these structures, which is the likely cause of any warning on its trajectory's energy.", "known_errors": ["Against 15 barriers of small molecules on Ru, Rh, Ir and NiAl, derived from measurements (three are those of functionals that match molecular beams, one of them RPBE), the mean absolute error was 0.41 eV (46% of the mean size) in rev-vdW-DF2, 0.50 (55%) in r²SCAN+rVV10, 0.35 (39%) in optB88-vdW and 0.16 (18%) in RPBE. On average rev-vdW-DF2 put the 7 from the gas 0.56 eV (77%) too low, the 5 splittings on the surface 0.29 eV (31%) too low and the 3 recombinations 0.28 eV (22%) too high. In rev-vdW-DF2, 29 differences between them of over 0.2 eV (0.87 on average) were 58% off, and 86% had the right sign. So rev-vdW-DF2 missed our pass mark (0.2 eV and 25%, with differences under 50% off and 85% right in sign). RPBE met it. Trends between faces are barely tested. No measured case had a halogen, a precursor or a large ligand, or was on Mo or a silicide.", "A random 162 steps were searched again on PET-MAD alone, about three times as hard and from another seed. In rev-vdW-DF2 its top was over 0.1 eV lower (about 14% of a typical barrier) in 24, and that much higher in 11. Only 10 of the lower ones were converged saddles that lead to the products, and those were at most 0.5 eV lower.", "As a test of the program alone, VASP made r²SCAN+rVV10 single points on the same structures for 1099 steps of smaller fragments without spin. Its barriers differed from our DFT code's by a mean 0.004 eV (0.6% of their mean size), and by at most 0.03."], "outcome": "The top is a saddle that was converged on DFT's forces, with a negative curvature along its mode. DFT relaxations from its two sides gave the structures before and after it. Those could stop at 0.05 eV/Å, so either may be a shelf and no true minimum.", "top_above_the_reactants_eV": {"rev-vdW-DF2": 1.0, "r²SCAN+rVV10": 0.93, "optB88-vdW": 1.07, "RPBE": 1.0, "range": "0.14 eV, 14% of their mean size (0.14 eV without RPBE)"}, "top_above_the_free_molecule_eV": {"rev-vdW-DF2": 0.48, "r²SCAN+rVV10": 0.36, "optB88-vdW": 0.43, "RPBE": 1.3, "range": "0.94 eV, 146% of their mean size (0.12 eV without RPBE)", "signs": "agree"}, "reaction_energy_eV": {"rev-vdW-DF2": -0.98, "r²SCAN+rVV10": -1.29, "optB88-vdW": -0.92, "RPBE": -0.69, "range": "0.60 eV, 62% of their mean size (0.37 eV without RPBE)", "signs": "agree"}, "rates": {"about": "By transition-state theory, at kT/h over the highest in free energy of the top and the two sides, with no tunnelling, diffusion or count of equivalent paths. Where two fragments meet, a constant is per site, and is to be multiplied by both coverages. The adsorbate's atoms vibrate harmonically on a rigid slab, with imaginary modes and those under 50 cm⁻¹ raised to that, which understates the entropy of what is loosely bound.", "°C": [200, 300, 400], "forward": {"rev-vdW-DF2_zero_point_change_to_the_top_eV": -0.22, "rev-vdW-DF2_prefactor_over_the_top_at_300_°C_per_s": "8.6e+11", "log10_rate_constant_per_s": {"rev-vdW-DF2": [3.5, 5.1, 6.1], "r²SCAN+rVV10": [4.3, 5.7, 6.7], "optB88-vdW": [2.8, 4.4, 5.6], "RPBE": [3.6, 5.1, 6.2], "range": [1.5, 1.3, 1.1], "range_without_RPBE": [1.5, 1.3, 1.1]}}, "backward": {"rev-vdW-DF2_zero_point_change_to_the_top_eV": -0.13, "rev-vdW-DF2_prefactor_over_the_top_at_300_°C_per_s": "2.2e+13", "log10_rate_constant_per_s": {"rev-vdW-DF2": [-6.5, -3.0, -0.5], "r²SCAN+rVV10": [-9.0, -5.0, -2.2], "optB88-vdW": [-6.6, -3.1, -0.6], "RPBE": [-3.3, -0.3, 1.8], "range": [5.7, 4.7, 4.0], "range_without_RPBE": [2.5, 2.0, 1.7]}}, "from_the_gas": {"about": "Of an ideal gas that is trapped at every collision, and then either leaves or takes this step, on 15 sites a nm².", "collisions_per_site_and_s_at_10_Pa": [8800.0, 8000.0, 7400.0], "log10_chance_per_collision": {"rev-vdW-DF2": [-7.8, -7.1, -6.6], "r²SCAN+rVV10": [-6.5, -6.1, -5.7], "optB88-vdW": [-7.2, -6.6, -6.2], "RPBE": [-16.5, -14.3, -12.7], "range": [10.0, 8.2, 7.0], "range_without_RPBE": [1.3, 1.0, 0.9]}}}, "in_rev-vdW-DF2": {"apart": {"cyclo[CH(CH3)CH2CH2CH2CH2]*": "no bond to the slab", "cyclo[C(CH3)CH2CH2CH2CH2]*": "C to 1 Si", "H*": "H to 1 Si"}, "along_the_path": {"before": {"eV_against_the_top_on_the_structures_mesh": -0.9, "parting_C5–H6_Å": 1.12, "bonded": "no bond to the slab"}, "top": {"eV_against_the_top_on_the_structures_mesh": 0.0, "parting_C5–H6_Å": 1.96, "bonded": "H to 1 Si"}, "after": {"eV_against_the_top_on_the_structures_mesh": -0.9, "parting_C5–H6_Å": 4.21, "bonded": "H to 1 Si (×2)"}}, "at_the_top": {"bonds_to_the_slab_Å": {"H6–Si(s)": [1.52]}, "own_bonds_Å": {"C1–C5": 1.48, "C5–C7": 1.5, "C7–C10": 1.54, "C10–C13": 1.54, "C5–C16": 1.45, "C13–C16": 1.54, "C16–H17": 1.18}, "bader_charge_e": -0.28, "bader_charges_e": {"C1": 0.03, "C5": -0.02, "C7": 0.03, "C10": 0.04, "C13": 0.04, "C16": -0.03}, "work_function_eV": {"clean": 5.07, "with_it": 4.1}, "largest_move_of_a_slab_atom_Å": 0.11, "wavenumbers_cm-1": "187i 32 44 71 95 133 163 186 220 291 319 515 545 584 681 704 812 849 855 890 901 919 940 975 1003 1047 1116 1124 1199 1206 1212 1232 1266 1287 1309 1343 1359 1393 1420 1431 1435 1444 1811 2006 2840 2889 2934 2945 2952 2960 2970 2984 3011 3019", "structure_Å": "C1 0.00 0.00 3.56; H2 0.83 0.70 3.37; H3 0.20 -0.95 3.04; H4 -0.01 -0.22 4.65; C5 -1.31 0.57 3.17; H6 -0.56 0.88 1.38; C7 -1.69 2.00 3.34; H8 -1.67 2.22 4.43; H9 -0.98 2.71 2.88; C10 -3.13 2.08 2.81; H11 -3.11 2.24 1.72; H12 -3.71 2.91 3.25; C13 -3.71 0.69 3.12; H14 -4.55 0.42 2.46; H15 -4.07 0.64 4.16; C16 -2.50 -0.24 2.95; H17 -2.53 -0.65 1.84; H18 -2.51 -1.19 3.51; Si(s) -0.62 1.13 -0.12"}}, "notes": ["Past the top further bonds part, to give cyclo[C(CH3)CH2CH2CH2CH]* + 2 H*, so the path doesn't end at the equation's products, and any backward rate follows only from detailed balance.", "In RPBE the reactant lies above the free molecule at this structure, so that method's rates here mean little.", "No barrier was sought between the gas and its adsorbed state."], "run_times": ["a search for a fragment's poses with the learned potential PET-MAD (114 atoms): 777 s on 16 vCPUs (AMD EPYC).", "a search for a step's saddles with the learned potential PET-MAD (114 atoms): 1,901 s on 16 vCPUs (Intel Xeon).", "rev-vdW-DF2 search for a saddle and its ends in our DFT code, with the learned potential PET-MAD choosing the steps, 2 runs (114 atoms): 1,046 to 16,923 s each on 16 vCPUs (AMD EPYC, Intel Xeon).", "rev-vdW-DF2 relaxation of a slab in our DFT code (96 atoms): 43 s on 16 vCPUs (AMD EPYC).", "rev-vdW-DF2 single point on a slab in our DFT code, with a search for lower electronic states, 3 runs (96 to 114 atoms): 36 to 943 s each on 16 vCPUs (AMD EPYC, Intel Xeon).", "r²SCAN+rVV10 single point on a slab in our DFT code, with a search for lower electronic states, 2 runs (96 to 114 atoms): 139 to 277 s each on 16 vCPUs (AMD EPYC, Intel Xeon).", "optB88-vdW single point on a slab in our DFT code, with a search for lower electronic states, 2 runs (96 to 114 atoms): 39 to 73 s each on 16 vCPUs (AMD EPYC, Intel Xeon).", "RPBE single point on a slab in our DFT code, with a search for lower electronic states, 2 runs (96 to 114 atoms): 25 to 55 s each on 16 vCPUs (AMD EPYC, Intel Xeon).", "searches for saddles and their ends with a learned potential, and not DFT (114 atoms): 21 s on one shared H100.", "rev-vdW-DF2 force constants of an adsorbate by finite differences in our DFT code, 3 runs (114 atoms): 1,028 to 2,112 s each on 16 vCPUs (AMD EPYC, Intel Xeon)."]}